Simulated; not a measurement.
{"formula": "Ca3GaAs3", "space_group": "Pnma", "property": "large polarons", "method": {"name": "r²SCAN, by Fröhlich's model and Feynman's solution of it, from the band masses, the Born charges and the vibrations at Γ", "program": "dft", "known_error": "In our tests on six simple semiconductors and halides, the electrons' coupling lay within 20% of the value that follows from measurements in five (listed by Devreese, arXiv:cond-mat/0004497) and was half of it in CuCl (whose measured phonon we took from memory), and holes, edges of d or f bands and compounds of Pb, Bi or Po weren't tested."}, "notes": ["Spin–orbit coupling is left out. Where an edge is made of the levels of As, other than s levels, it can change that carrier's mass severalfold, and the other values change with the mass.", "Masses are in electron masses, at the polar phonons' energy from each band edge, and α is the Fröhlich coupling. The model leaves out short-range forces, which can trap a carrier whatever its α."], "caution": "Some of these results are doubtful; see the notes after them.", "values": {"electron_frohlich_coupling": 0.758, "electron_polaron_binding_meV": 21, "electron_polaron_mass_m_e": 0.37, "hole_frohlich_coupling": 0.737, "hole_polaron_binding_meV": 20, "hole_polaron_mass_m_e": 0.36, "mean_longitudinal_polar_phonon_meV": 27}, "structure": {"cell": {"a": 12.216, "b": 4.192, "c": 13.42}, "sites": [["Ca", "4c", 0.0647, 0.25, 0.1084], ["Ca", "4c", 0.2733, 0.25, 0.2847], ["Ca", "4c", 0.3526, 0.25, 0.9991], ["Ga", "4c", 0.0625, 0.25, 0.7025], ["As", "4c", 0.0421, 0.25, 0.3506], ["As", "4c", 0.1057, 0.25, 0.8864], ["As", "4c", 0.2483, 0.25, 0.6225]], "relaxed_in": "r²SCAN", "starting_structure": "a calculated one from the Materials Project"}, "ground_state": {"method": "r²SCAN", "program": "dft", "energy_above_hull_meV_per_atom": 0, "magnetic_order": "none"}, "notes_on_the_results": {"notes": ["ε∞ is 9.44 and ε₀ is 18.3, and 1/ε∞ − 1/ε₀, as a mean over directions, is 0.0512. The longitudinal polar modes that screen most lie between 21 and 31 meV.", "Electrons, at Γ: the conductivity mass is 0.31, and α uses ⟨√m⟩² = 0.42, over 2 bands. Summed over the polar modes, α is 0.76, and with a mean phonon of 27 meV the length √(ħ/2mω) is 18.3 Å. The polaron is bound by 20.9 meV, and its mass is 0.37. With the band's anisotropy, the coupling is taken to add to the polaron's mass as α = 0.98 would in a round band. By direction and band, the masses run from about 0.14 to 2.4 or more, so one mass stands for them only roughly.", "Holes, at Γ: the conductivity mass is 0.30, and α uses ⟨√m⟩² = 0.39. Summed over the polar modes, α is 0.74, and with a mean phonon of 27 meV the length √(ħ/2mω) is 18.8 Å. The polaron is bound by 20.3 meV, and its mass is 0.36. With the band's anisotropy, the coupling is taken to add to the polaron's mass as α = 1.00 would in a round band. By direction and band, the masses run from about 0.11 to 0.95 or more, so one mass stands for them only roughly.", "With so narrow a calculated gap, ε∞ and a light band's mass can be far off, and the polarons' values with them.", "The remaining notes are on the crystal's structure and ground state.", "At its size, the gap in r²SCAN is typically 20 to 40% too narrow, by our tests, and can be under half the real one."]}, "run_times": {"this_property": ["r²SCAN DFPT Γ-point phonons, permittivity and Born charges with their ground state (28 atoms, 81 k-points, 216-point k-mesh for the density and further k-points of its own for the field's response): 5.4 min on 16 vCPUs (AMD EPYC).", "r²SCAN single point with band energies (28 atoms, 40 k-points, bands at 56 k-points): 4 s on one H100 GPU.", "Together these used 87 vCPU-minutes and 4 s of an H100."]}}